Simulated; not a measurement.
{"material": "amorphous SiO₂/largely crystalline HfO₂ with an oxide layer of 75% In and 25% Lu", "family": "dipole layers between amorphous silica and largely crystalline hafnia", "design": {"dopant": "In", "codopant": "Lu", "share": 25}, "added_cations_1e14_per_cm2": {"In": 5.44, "Lu": 1.81}, "method": "Learned potentials made this structure. NEP89 quenched the two films, and PET-MAD relaxed them, and then, with every mass set to 25 u, melted the middle of the stack at 5000 K, held it at 3200 K for 4.5 ps, cooled it to 1400 K in 9 ps and then to 100 K, and relaxed it. r²SCAN at 500 eV (PAW, Γ point, dipole correction) then relaxed it for up to 12 steps, towards 0.12 eV/Å. Atoms tagged 0 stayed where the potentials put them, and those tagged 2 moved as one body. The undoped stacks' and crystalline oxides' values were calculated beforehand in the DFT code, with the same PAW files. A threshold shift is the vacuum step of a blank, which is the same stack with a layer of HfO₂, less this stack's.", "check_against_measurements": "This method missed its check: for six elements, differences between mean shifts were 0.32 V off, where 0.25 was allowed and predicting no change gives 0.44. That supports a large change's direction, and not its size. The other quantities are unchecked. No measured shift was compared for In. No measured shift was compared for Lu.", "limits": "There is no silicon channel, gate metal or fixed charge, and the layer was put at the interface by hand. The potentials have no explicit long-range electrostatics. PET-MAD's energies favour large dipoles more than r²SCAN's do, so it probably exaggerates differences between layers. The slab's free faces can set its gap. The melt's height is fixed by an assumed volume for each oxide, which the added thickness mostly repeats.", "note": "This is one small glass. Its step scatters from glass to glass by 0.6 to 1.2 V, depending on the layer, so only the mean of many is a prediction. A state's shares are as the DFT code divides it among the atoms, and another division would give other shares.", "zero_of_the_shifts": "The blank only adds HfO₂ to HfO₂, which should shift nothing, yet its vacuum step lies 0.26 ± 0.05 V from that of the stack with no layer, for an unknown cause. So the zero of these shifts is unsure by about that much, and those from the blank were mostly more negative than the measured ones. This layer's mean shift is negative from the blank and positive from the stack with no layer, so the calculation doesn't show which way it moves a threshold.", "threshold_shift_of_all_cells_V": {"mean": -0.205, "standard_error": 0.072, "cells": 127, "mean_from_the_stack_with_no_layer": 0.057}, "r2SCAN": {"vacuum_step_hafnia_less_silica_eV": -1.149, "slab_gap_eV": 2.671, "highest_filled_state_shares": {"O": 0.95, "Si": 0.0, "Hf": 0.05, "In": 0.0, "Lu": 0.0}, "lowest_empty_state_shares": {"O": 0.54, "Si": 0.02, "Hf": 0.03, "In": 0.39, "Lu": 0.01}, "threshold_shift_V": -0.274, "largest_force_left_eV_per_angstrom": 1.303, "dopants": {"In": {"effective_coordination_number": 4.27, "oxygen_bond_angstrom": 2.125, "share_of_its_oxygens_on_Si": 0.5, "share_of_its_oxygens_on_Hf": 0.33}, "Lu": {"effective_coordination_number": 4.6, "oxygen_bond_angstrom": 2.188, "share_of_its_oxygens_on_Si": 0.25, "share_of_its_oxygens_on_Hf": 0.5}}, "Si_O_Si_bridges": 44, "oxygens_on_one_Si": 9, "O_O_bonds": 0}, "structure_from_the_learned_potentials": {"cell_angstrom": [10.5, 10.5, 29.0], "elements": "O O Si O O O O O O Si Si O Si Si Si O O O Si O O O Si O O O Si Si O O Si O O O Si O Si O O Si O O O O O Si O Si O Si Si O O Si Si Si O O O O O Si O O O O Si Si O O O O Hf Hf O Hf O O Hf O Hf O O Hf Hf O Hf O Hf O O O O O O Hf O O O O O Hf O Hf O O Hf Hf O O Hf O O O O O O O O O Hf O O O O Hf O O Hf Hf Hf O O Hf O Hf Hf O O O O O Hf O O O In In O O In O O In O Lu O In O Lu O In O O", "tags": "10000100011111010100010000011110100100011101110110011100100100010010101011121212111122212122221111112211112121212221212212112212111122222222112211111111111111111111", "positions_angstrom": [[5.211, 4.634, 10.163], [2.27, 1.735, 8.381], [4.449, 5.534, 6.184], [8.019, 7.15, 5.191], [8.524, 3.012, 6.415], [9.795, 5.55, 10.24], [5.318, 6.712, 5.443], [0.569, 9.319, 8.631], [6.514, 10.289, 7.681], [2.983, 0.792, 9.582], [2.163, 7.833, 11.788], [5.678, 8.655, 9.579], [1.191, 2.299, 16.144], [0.888, 0.123, 11.822], [6.81, 8.898, 8.499], [2.741, 1.668, 16.101], [5.598, 1.404, 5.818], [8.321, 9.046, 9.127], [6.651, 0.181, 6.083], [6.735, 7.722, 7.389], [9.37, 0.597, 7.835], [5.058, 1.616, 12.987], [8.494, 4.187, 7.528], [1.124, 5.967, 8.307], [9.398, 8.479, 6.882], [2.342, 7.92, 7.16], [1.857, 1.486, 6.793], [9.967, 3.896, 10.078], [4.435, 1.035, 10.397], [2.321, 7.594, 13.392], [8.628, 1.667, 11.931], [7.057, 4.287, 8.228], [4.952, 5.291, 13.094], [2.818, 5.676, 6.09], [5.484, 4.293, 8.573], [5.257, 3.662, 14.967], [4.62, 2.615, 6.316], [8.17, 0.663, 5.646], [8.886, 5.684, 7.112], [5.232, 8.358, 11.086], [1.511, 0.504, 13.258], [5.964, 6.917, 11.422], [1.88, 10.378, 6.561], [3.634, 8.215, 11.225], [1.115, 4.034, 10.179], [0.917, 5.657, 9.881], [4.791, 5.529, 7.779], [6.188, 4.314, 13.724], [9.793, 0.522, 11.704], [1.972, 9.331, 7.795], [1.638, 6.504, 6.84], [9.201, 2.972, 11.108], [10.428, 1.24, 16.276], [5.691, 5.317, 11.566], [9.27, 1.555, 6.511], [6.573, 7.714, 5.769], [1.061, 9.003, 11.576], [0.367, 1.914, 6.234], [4.869, 4.063, 5.584], [7.135, 1.23, 11.381], [4.868, 2.918, 7.918], [9.285, 6.987, 6.23], [3.149, 9.836, 8.787], [6.794, 4.221, 12.17], [9.59, 3.572, 8.556], [6.321, 9.27, 5.296], [5.536, 0.813, 11.674], [9.541, 9.507, 8.138], [1.794, 0.824, 10.678], [3.066, 2.214, 5.996], [1.732, 6.55, 10.916], [0.346, 6.641, 5.838], [4.751, 4.165, 19.647], [1.244, 4.253, 19.67], [9.962, 0.403, 20.146], [3.01, 0.672, 22.272], [6.587, 0.397, 19.964], [8.26, 9.764, 21.793], [4.727, 9.441, 19.692], [6.509, 7.359, 23.806], [9.991, 1.572, 18.422], [4.75, 8.055, 18.1], [1.198, 5.592, 18.223], [6.489, 6.896, 18.492], [10.01, 5.92, 22.283], [3.006, 4.546, 23.757], [8.264, 3.255, 23.379], [3.036, 5.628, 20.081], [4.762, 8.507, 23.377], [9.98, 8.358, 19.926], [1.262, 7.036, 21.991], [4.759, 1.791, 21.986], [4.761, 7.038, 21.988], [3.008, 9.796, 23.74], [0.849, 3.447, 15.089], [8.256, 9.47, 19.681], [8.59, 0.091, 17.984], [10.062, 3.108, 19.796], [9.968, 5.596, 20.15], [6.487, 8.345, 19.958], [10.009, 7.358, 23.806], [3.01, 5.919, 22.283], [3.038, 0.386, 20.16], [3.047, 1.533, 18.394], [9.993, 5.845, 14.192], [1.294, 0.345, 18.296], [6.509, 5.922, 22.28], [6.448, 1.595, 18.269], [10.014, 2.106, 23.8], [4.77, 2.76, 18.019], [8.26, 8.51, 23.378], [8.228, 2.666, 18.109], [8.265, 4.514, 21.8], [1.264, 1.79, 21.981], [1.256, 9.762, 21.793], [1.228, 2.843, 17.762], [6.512, 9.802, 23.749], [8.207, 5.548, 18.118], [4.766, 9.763, 21.794], [10.015, 4.548, 23.757], [1.276, 9.461, 19.726], [3.01, 2.102, 23.806], [6.459, 5.623, 20.104], [3.017, 8.333, 19.94], [4.756, 4.512, 21.8], [4.76, 3.255, 23.381], [8.164, 8.067, 18.116], [6.511, 4.549, 23.751], [2.921, 6.899, 18.412], [8.233, 4.176, 19.62], [10.0, 6.875, 18.498], [2.898, 6.48, 16.223], [8.259, 7.039, 21.989], [10.012, 0.671, 22.273], [6.51, 2.108, 23.802], [1.26, 8.506, 23.377], [6.51, 0.673, 22.274], [3.013, 7.356, 23.809], [10.01, 9.8, 23.748], [8.262, 1.79, 21.986], [4.766, 5.478, 18.071], [4.634, 0.246, 18.175], [1.263, 3.254, 23.379], [1.26, 4.51, 21.798], [4.386, 9.905, 14.963], [6.195, 6.951, 16.195], [4.657, 5.483, 15.944], [2.495, 9.599, 14.337], [6.338, 0.858, 16.294], [8.604, 2.183, 13.471], [4.745, 1.531, 15.042], [7.98, 8.833, 15.21], [1.258, 8.079, 18.19], [1.121, 6.805, 15.115], [9.95, 7.177, 16.482], [8.251, 6.691, 15.372], [5.628, 9.673, 11.956], [6.059, 9.226, 15.949], [7.489, 4.809, 14.563], [9.667, 9.582, 16.254], [6.474, 3.107, 19.846], [9.56, 3.849, 14.103], [0.945, 8.91, 15.382], [2.946, 3.074, 19.761]]}, "structure_after_r2SCAN": {"cell_angstrom": [10.5, 10.5, 29.0], "elements": "O O Si O O O O O O Si Si O Si Si Si O O O Si O O O Si O O O Si Si O O Si O O O Si O Si O O Si O O O O O Si O Si O Si Si O O Si Si Si O O O O O Si O O O O Si Si O O O O Hf Hf O Hf O O Hf O Hf O O Hf Hf O Hf O Hf O O O O O O Hf O O O O O Hf O Hf O O Hf Hf O O Hf O O O O O O O O O Hf O O O O Hf O O Hf Hf Hf O O Hf O Hf Hf O O O O O Hf O O O In In O O In O O In O Lu O In O Lu O In O O", "tags": "10000100011111010100010000011110100100011101110110011100100100010010101011121212111122212122221111112211112121212221212212112212111122222222112211111111111111111111", "positions_angstrom": [[5.098, 4.657, 10.106], [2.27, 1.735, 8.381], [4.449, 5.534, 6.184], [8.019, 7.15, 5.191], [8.524, 3.012, 6.415], [9.938, 5.447, 10.334], [5.318, 6.712, 5.443], [0.569, 9.319, 8.631], [6.514, 10.289, 7.681], [2.983, 0.786, 9.542], [2.176, 7.693, 11.697], [5.738, 8.547, 9.626], [0.51, 1.664, 15.642], [0.773, -0.085, 11.546], [6.81, 8.898, 8.499], [2.025, 0.917, 15.634], [5.598, 1.404, 5.818], [8.319, 9.039, 9.116], [6.651, 0.181, 6.083], [6.735, 7.722, 7.389], [9.37, 0.597, 7.835], [5.372, 1.815, 12.725], [8.494, 4.187, 7.528], [1.124, 5.967, 8.307], [9.398, 8.479, 6.882], [2.342, 7.92, 7.16], [1.857, 1.486, 6.793], [10.045, 3.805, 10.075], [4.436, 1.065, 10.286], [2.026, 7.344, 13.262], [8.598, 1.346, 11.508], [7.057, 4.287, 8.228], [4.738, 4.831, 12.93], [2.818, 5.676, 6.09], [5.484, 4.293, 8.573], [4.582, 3.094, 14.604], [4.62, 2.615, 6.316], [8.17, 0.663, 5.646], [8.886, 5.684, 7.112], [5.254, 8.325, 11.143], [1.062, 0.304, 13.071], [5.86, 6.828, 11.583], [1.88, 10.378, 6.561], [3.666, 8.231, 11.331], [1.199, 3.892, 10.061], [1.03, 5.529, 9.852], [4.791, 5.529, 7.779], [5.79, 3.468, 13.405], [9.725, 0.243, 11.094], [1.972, 9.331, 7.795], [1.638, 6.504, 6.84], [9.304, 2.84, 11.111], [9.715, 0.654, 15.746], [5.611, 5.199, 11.544], [9.27, 1.555, 6.511], [6.573, 7.714, 5.769], [1.072, 8.818, 11.318], [0.367, 1.914, 6.234], [4.869, 4.063, 5.584], [7.133, 1.117, 10.786], [4.868, 2.918, 7.918], [9.285, 6.987, 6.23], [3.149, 9.836, 8.787], [6.693, 4.03, 11.972], [9.59, 3.572, 8.556], [6.321, 9.27, 5.296], [5.627, 0.816, 11.408], [9.541, 9.507, 8.138], [1.836, 0.756, 10.659], [3.066, 2.214, 5.996], [2.004, 6.365, 10.784], [0.346, 6.641, 5.838], [4.038, 3.456, 19.014], [0.54, 3.531, 19.066], [9.248, -0.355, 19.553], [2.281, -0.107, 21.664], [5.864, -0.358, 19.398], [7.531, 8.985, 21.185], [4.012, 8.704, 19.082], [5.78, 6.58, 23.198], [9.292, 0.878, 17.887], [4.045, 7.391, 17.441], [0.468, 4.889, 17.621], [5.764, 6.169, 17.859], [9.281, 5.14, 21.675], [2.277, 3.766, 23.149], [7.534, 2.476, 22.771], [2.312, 4.882, 19.47], [4.032, 7.728, 22.769], [9.239, 7.618, 19.29], [0.532, 6.257, 21.383], [4.03, 1.011, 21.378], [4.032, 6.259, 21.38], [2.279, 9.017, 23.132], [0.305, 2.899, 14.672], [7.519, 8.723, 19.085], [7.845, -0.564, 17.446], [9.357, 2.383, 19.252], [9.242, 4.865, 19.536], [5.754, 7.584, 19.352], [9.28, 6.579, 23.198], [2.281, 5.14, 21.675], [2.326, -0.378, 19.558], [2.351, 0.819, 17.857], [9.371, 5.33, 13.6], [0.583, -0.358, 17.717], [5.78, 5.143, 21.672], [5.791, 0.889, 17.75], [9.285, 1.326, 23.192], [4.073, 2.033, 17.419], [7.531, 7.73, 22.77], [7.541, 1.993, 17.561], [7.536, 3.735, 21.192], [0.535, 1.01, 21.373], [0.527, 8.982, 21.185], [0.55, 2.16, 17.265], [5.783, 9.022, 23.141], [7.512, 4.88, 17.515], [4.036, 8.983, 21.186], [9.286, 3.769, 23.149], [0.554, 8.725, 19.111], [2.281, 1.323, 23.198], [5.735, 4.88, 19.474], [2.314, 7.591, 19.321], [4.027, 3.733, 21.192], [4.03, 2.476, 22.773], [7.383, 7.416, 17.451], [5.782, 3.769, 23.143], [2.207, 6.172, 17.809], [7.527, 3.481, 19.023], [9.293, 6.163, 17.874], [2.149, 5.916, 15.677], [7.53, 6.259, 21.381], [9.283, -0.109, 21.665], [5.781, 1.329, 23.194], [0.531, 7.726, 22.769], [5.781, -0.106, 21.666], [2.284, 6.577, 23.201], [9.28, 9.02, 23.14], [7.532, 1.01, 21.378], [4.016, 4.791, 17.434], [3.938, -0.467, 17.572], [0.534, 2.475, 22.771], [0.531, 3.731, 21.19], [3.821, 9.52, 14.302], [5.498, 6.282, 15.6], [3.894, 4.976, 15.237], [1.756, 9.358, 14.339], [5.787, 0.16, 15.8], [8.389, 1.494, 13.09], [4.246, 1.04, 14.687], [7.154, 8.137, 14.552], [0.553, 7.377, 17.575], [0.438, 6.359, 14.551], [9.215, 6.599, 15.886], [7.555, 5.992, 14.799], [5.653, 9.729, 11.893], [5.297, 8.545, 15.431], [7.022, 3.826, 14.444], [8.725, 9.016, 15.623], [5.759, 2.383, 19.261], [9.047, 3.315, 13.685], [0.013, 8.43, 14.756], [2.256, 2.345, 19.207]]}, "run_times": ["melt and quench of 2 cells with the learned potential PET-MAD, 64 runs (164 atoms): 2,206 to 5,253 s each on 4 vCPUs (AMD EPYC, Intel Xeon).", "r²SCAN relaxation, 128 runs (164 atoms): 121 to 874 s each on 16 vCPUs (AMD EPYC, Intel Xeon).", "HSE06 single point, 4 runs (164 atoms): 380 to 559 s each on 16 vCPUs (AMD EPYC)."]}